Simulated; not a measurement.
{"formula": "Li2RhGa", "space_group": "F-43m", "property": "pair of antisites", "of": {"defect": "Li and Rh on each other's sites", "charge": 0}, "method": {"name": "r²SCAN supercell, relaxed in a fixed cell", "program": "dft", "known_error": "It wasn't checked against measurement; in our tests larger cells changed it by up to 0.52 eV, and may change it by more where the two atoms aren't neighbours or leave their sites."}, "notes": ["Two nearby atoms of unlike elements, from among Ga, Li and Rh, were exchanged in a supercell of 64 atoms that repeats every 10.3 Å, and all atoms were relaxed in the fixed cell.", "An element's sites are numbered in the order in which the structure lists them."], "values": {"energy_to_exchange_two_nearby_atoms_eV": 0.41}, "structure": {"cell": {"a": 5.942}, "sites": [["Li", "4a", 0, 0, 0], ["Li", "4c", 0.25, 0.25, 0.25], ["Rh", "4b", 0.5, 0.5, 0.5], ["Ga", "4d", 0.75, 0.75, 0.75]], "relaxed_in": "r²SCAN", "starting_structure": "a measured one from the Crystallography Open Database"}, "ground_state": {"method": "r²SCAN", "program": "dft", "energy_above_hull_meV_per_atom": 0, "magnetic_order": "none"}, "notes_on_the_results": {"notes": ["The cheapest pair is Li1–Rh (2.97 Å), whose exchange takes 0.41 eV.", "The mean distance to the atoms that were nearest to each site goes from 2.57 to 2.55 Å with Rh on Li1's site (4 Li and 4 Ga) and from 2.57 to 2.66 Å with Li on Rh's site (4 Li and 4 Ga, which end at 2.58 to 2.77 Å).", "A learned potential (PET-OMat) gave DFT its first guesses, and found no other low minimum by pushing the atoms around this pair, leaving aside any in which it goes back. Also relaxed: Ga–Li2 (2.97 Å), 0.33 eV higher; Li2–Rh (2.57 Å), 0.74 eV higher; Ga–Li1 (2.57 Å), 1.17 eV higher. That comparison is only on the relaxation's coarser k-points. A further pair was relaxed only with that potential, which puts Ga–Rh (2.57 Å) higher, though it can misrank them."]}, "run_times": {"this_property": ["The learned potential PET-OMat, relaxations of a supercell with an antisite pair (64 atoms, 5 defect positions): 32 s on 16 vCPUs (AMD EPYC).", "r²SCAN relaxation in a fixed cell, 5 runs (64 atoms, 3×3×3 k-mesh, 4 steps): 26 to 34 s each on 16 vCPUs (AMD EPYC), summing to 2.5 min.", "r²SCAN single point, 9 runs (64 atoms): from 29 s (3×3×3 k-mesh, spin-polarised) to 1.8 min (6×6×6 k-mesh) on 16 vCPUs (AMD EPYC), summing to 8.2 min.", "r²SCAN single point, 2 runs (4 atoms): 5 s (432 k-points) and 9 s (3,456 k-points) on 4 vCPUs (AMD EPYC).", "Together these used 3.0 vCPU-hours.", "Its runs, timed or not, include those on the perfect crystal."]}}